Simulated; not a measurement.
{"formula": "Ba2Lu2O5", "space_group": "Ima2", "property": "band gap under pressure", "method": {"name": "r²SCAN, from cells of slightly less and more volume with the shape and atoms relaxed, at 0 K", "program": "dft", "known_error": "In our tests of r²SCAN on nine mostly stiff crystals without moments, the gap's dE/d ln V was on average 1.0 eV from the measured one and its dE/dP 7 meV per GPa, though a soft crystal's error per GPa can be many times that."}, "notes": ["The remaining notes are on the crystal's structure and ground state.", "The gap in r²SCAN is typically 20 to 30% too narrow, by our tests."], "caution": "Some of these results are doubtful; see the notes after them.", "values": {"gap_slope_with_pressure_meV_per_GPa": -7.6, "gap_slope_with_log_volume_eV": 0.75, "least_direct_gap_slope_with_log_volume_eV": 0.75, "hydrostatic_bulk_modulus_GPa": 98.0}, "structure": {"cell": {"a": 16.55, "b": 6.312, "c": 6.132}, "sites": [["Ba", "8c", 0.1071, 0.0222, 0], ["Lu", "4a", 0, 0, 0.4933], ["Lu", "4b", 0.25, 0.5691, 0.0316], ["O", "4b", 0.25, 0.6412, 0.3651], ["O", "8c", 0.0113, 0.7456, 0.2461], ["O", "8c", 0.1373, 0.0642, 0.4721]], "relaxed_in": "r²SCAN", "starting_structure": "a calculated one from the Open Quantum Materials Database"}, "ground_state": {"method": "r²SCAN", "program": "dft", "energy_above_hull_meV_per_atom": 36, "band_gap_eV": 2.61, "magnetic_order": "none"}, "notes_on_the_results": {"notes": ["With 2% less and more volume (steps of 0.02 in ln V), and the shape and atoms relaxed, the pressure changes by +2.05 and −1.87 GPa, which is a bulk modulus of 98.0 GPa. Each 1% of volume changes a by 0.35%, b by 0.30% and c by 0.36%.", "The r²SCAN gap changes by −17 meV when squeezed and by +13 meV when stretched, so dE/d ln V is 0.75 eV and dE/dP is −7.6 meV per GPa.", "The gap stays direct, so the least direct gap has nearly the same slope.", "A slope of under 1 eV in the volume is within the method's error, so even its sign is unsure.", "The remaining notes are on the crystal's structure and ground state.", "Another structure of this formula, one built by analogy in space group Pbam, lies 6 meV per atom below the crystal."]}, "run_times": {"this_property": ["r²SCAN relaxation in a fixed cell, 6 runs (18 atoms, 120 k-points): from 18 s (1 step) to 42 s (5 steps) on 16 vCPUs (AMD EPYC), summing to 3.0 min.", "r²SCAN single point with band energies, 3 runs (18 atoms, 32 k-points, bands at 31 k-points): 35 to 36 s each on 4 vCPUs (AMD EPYC), summing to 1.8 min.", "Together these used 56 vCPU-minutes."]}}